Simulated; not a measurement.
{"formula": "SrCuO2", "space_group": "Cmcm", "property": "pair of antisites", "of": {"defect": "Cu and Sr on each other's sites", "ends_as": "another defect, in which an exchanged atom lies far from the site that it was given", "charge": 0}, "method": {"name": "r²SCAN supercell, relaxed in a fixed cell", "program": "dft", "known_error": "It wasn't checked against measurement; in seven tests a larger cell changed it by up to 0.34 eV, and may change it by more where the two atoms aren't neighbours or leave their sites."}, "notes": ["Two nearby atoms of unlike elements, from among Cu and Sr, were exchanged in an antiferromagnetic supercell of 80 atoms that repeats every 10.5 Å, and all atoms were relaxed in the fixed cell.", "Only the neutral defect was calculated, though in a crystal with a gap a charged one may cost less.", "The remaining notes are on the crystal's structure and ground state.", "r²SCAN can choose the wrong magnetic order, or give one to a crystal that really has none."], "caution": "Some of these results are doubtful; see the notes after them.", "values": {"energy_to_exchange_two_nearby_atoms_eV": 3.08}, "structure": {"cell": {"a": 3.591, "b": 16.222, "c": 3.913}, "sites": [["Sr", "4c", 0, 0.168, 0.25], ["Cu", "4c", 0, 0.4384, 0.25], ["O", "4c", 0, 0.321, 0.25], ["O", "4c", 0, 0.5553, 0.25]], "relaxed_in": "r²SCAN", "starting_structure": "a calculated one from the Materials Project"}, "ground_state": {"method": "r²SCAN", "program": "dft", "energy_above_hull_meV_per_atom": 0, "magnetic_order": "antiferromagnetic"}, "notes_on_the_results": {"notes": ["The pair is Cu–Sr (3.17 Å), whose exchange takes 3.08 eV.", "The exchanged Sr ends 1.2 Å and the exchanged Cu ends 1.3 Å from the site that it was given, so the energy is that of what the swap turns into, and not of a plain pair of antisites. The distances that shorten by 0.4 Å or more, to under 3.6 Å, are 1 Cu–Sr from 3.76 to 2.75 Å, 1 Cu–Sr from 3.59 to 2.80 Å, 1 Cu–O from 2.48 to 1.85 Å, 1 Cu–O from 2.66 to 1.87 Å, 1 Cu–Sr from 3.76 to 3.15 Å, 1 Cu–Sr from 3.91 to 3.38 Å and 6 more, which may include new bonds. Besides, 1 Cu and 1 Sr move by 1.2 to 1.3 Å.", "The exchanged atoms' moments: Cu +0.0 μB, against +0.5 on its own site. Each is counted in a sphere whose size follows the atom's shortest bond, so part of a change can come from that. The crystal's gap in r²SCAN is 1.12 eV, and the swap leaves 2.0 empty states in it, about 0.5 eV above the valence band.", "A learned potential (PET-OMat) gave DFT its first guess. It also pushed the atoms around this pair to look for other minima, and the lowest that it reached in that way led DFT to a higher form. Also relaxed: the same pair from a pushed guess, 0.05 eV higher.", "The remaining notes are on the crystal's structure and ground state.", "Without a U, the gap in r²SCAN of a compound with moments on an open d shell can be several times too narrow."]}, "run_times": {"this_property": ["The learned potential PET-OMat, relaxations of a supercell with an antisite pair (80 atoms, 1 defect position): 53 s on 16 vCPUs (Intel Xeon).", "r²SCAN relaxation in a fixed cell, 3 runs (80 atoms, 8 k-points, spin-polarised): from 20 min (5 steps) to 28 min (9 steps) on 16 vCPUs (AMD EPYC), summing to 71 min.", "r²SCAN single point, 9 runs (spin-polarised): from 18 s (16 atoms, 135 k-points) to 15 min (80 atoms, 3×3×3 k-mesh) on 16 vCPUs, summing to 45 min.", "r²SCAN single point (16 atoms, 40 k-points, spin-polarised): 16 s on 4 vCPUs (AMD EPYC).", "Together these used 31 vCPU-hours.", "Its runs, timed or not, include those on the perfect crystal."]}}